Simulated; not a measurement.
{"formula": "Rh3P2", "space_group": "P-4m2", "property": "electric field gradients and quadrupole couplings", "method": {"name": "r²SCAN", "program": "dft", "known_error": "In our tests on 74 crystals, 83 quadrupole couplings of various elements lay typically 10% from the measured ones, and within 25% four times in five, though small ones can be far off."}, "notes": ["The gradients are for atoms at rest. Vzz is the tensor's principal value of largest size. A site's number counts its element's sites in the structure's order."], "caution": "Some of these results are doubtful; see the notes after them.", "values": {"sites": {"Rh1": {"Vzz_1e21_V_per_m2": -1.29, "asymmetry": 0.0}, "Rh2": {"Vzz_1e21_V_per_m2": -2.78, "asymmetry": 0.73}, "P": {"Vzz_1e21_V_per_m2": 3.53, "asymmetry": 0.03, "Vzz_axis": "at right angles to c"}}}, "structure": {"cell": {"a": 3.344, "c": 6.207}, "sites": [["Rh", "1a", 0, 0, 0], ["Rh", "2g", 0, 0.5, 0.3683], ["P", "2g", 0, 0.5, 0.7442]], "relaxed_in": "r²SCAN", "starting_structure": "a calculated one from the Materials Project"}, "ground_state": {"method": "r²SCAN", "program": "dft", "energy_above_hull_meV_per_atom": 67, "magnetic_order": "none"}, "notes_on_the_results": {"notes": ["Among the atoms of P, Vzz lies along 2 different directions.", "By Löwdin's projections, P's p orbital along the axis of Vzz holds 1.10 electrons, and the two across it 1.18 each on average. These counts move charge from anions to cations, so they compare only between sites with like neighbours, and to about 0.03 electron. In our tests an imbalance of under 0.2 electron followed the gradient poorly.", "At Rh1 and Rh2, a coarser mesh of k-points may change the gradient by up to a quarter, or by 0.04 × 10²¹ V/m² where it is small."]}, "run_times": {"this_property": ["r²SCAN single point with electric field gradients, 2 runs (5 atoms): 34 s (2,700 k-points) and 61 s (5,776 k-points) on 4 vCPUs (Intel Xeon).", "r²SCAN single point (5 atoms, 1,210 k-points): 13 s on 4 vCPUs (AMD EPYC).", "Together these used 7.2 vCPU-minutes."]}}